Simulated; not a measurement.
{"formula": "Ba6ZnIn3", "space_group": "P2_1/m", "property": "Bader charges", "method": {"name": "r²SCAN, with Bader's analysis of the density", "program": "our DFT code", "known_error": "In our tests on over 100 crystals, our DFT code's and VASP's mean charges of an element differed by 0.01 e in the median, and by about 0.3 e at most, in perchlorates, where our DFT code's match a calculation with all the electrons."}, "notes": ["Sites are numbered by element in the order of the structure's list, and are given only where an element's atoms differ by 0.05 e or more.", "A Bader charge is not an oxidation state: in a salt it's usually smaller, and in an alloy it also counts how the atoms share the space.", "Our own script averages the atoms' charges, and gives any maximum of the density on a bond between two like atoms of a non-metal or metalloid to those atoms.", "Electrons between the atoms, as in an electride, count as an atom's unless the density has a maximum there."], "caution": "The crystal's structure or ground state is in some doubt; see the notes after the results.", "values": {"mean_charges_e": {"Ba": 0.96, "Zn": -1.47, "In": -1.43}, "charges_of_unlike_sites_e": {"Ba1": 0.99, "Ba2": 1.03, "Ba3": 0.89, "Ba4": 0.87, "Ba5": 0.97, "Ba6": 1.0, "In1": -1.1, "In2": -1.78, "In3": -1.4}, "mean_basin_volumes_Å3": {"Ba": 34.7, "Zn": 44.3, "In": 49.7}}, "structure": {"cell": {"a": 10.496, "b": 5.946, "c": 13.973, "beta": 112.89}, "sites": [["Ba", "2e", 0.0246, 0.25, 0.4214], ["Ba", "2e", 0.2549, 0.25, 0.9929], ["Ba", "2e", 0.3656, 0.25, 0.3606], ["Ba", "2e", 0.3777, 0.25, 0.6475], ["Ba", "2e", 0.6576, 0.25, 0.1739], ["Ba", "2e", 0.8317, 0.25, 0.8465], ["Zn", "2e", 0.5406, 0.25, 0.9096], ["In", "2e", 0.061, 0.25, 0.7161], ["In", "2e", 0.7398, 0.25, 0.5315], ["In", "2e", 0.9812, 0.25, 0.1454]], "relaxed_in": "r²SCAN", "starting_structure": "a calculated one from the Alexandria database"}, "ground_state": {"method": "r²SCAN", "program": "our DFT code", "energy_above_hull_meV_per_atom": 47, "magnetic_order": "ferromagnetic", "kind_of_order_is_decided_in_this_method": false}, "notes_on_the_results": {"notes": ["The remaining notes are on the crystal's structure and ground state.", "The magnetic order is undecided, since the lowest states are too close to rank with confidence. DFT often gives a metal weak moments that the real one lacks, so this one's may not be real."]}, "run_times": {"this_property": ["Our DFT code, r²SCAN single point with Bader charges, 2 runs (20 atoms, 120 k-points, spin-polarised): 2.0 to 2.5 min each on 16 vCPUs (AMD EPYC)."]}}